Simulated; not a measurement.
{"defect": "Si in place of C (an antisite)", "place": "0.7 Å into the 4H-SiC from interface 1, the Si face, (0001), of 4H-SiC under nitrided SiO₂", "stack": "nitrided SiO₂ on the polar faces of 4H-SiC", "series": ["Si on the C site of 4H-SiC in a stack of nitrided SiO₂ on the polar faces of 4H-SiC, by its depth at interface 1, the Si face, (0001), of 4H-SiC under nitrided SiO₂"], "model": "The clean cell has 283 atoms and is 11.1 × 11.1 Å in the plane. It repeats 15 Å of 4H-SiC and 12 Å of amorphous SiO₂, with no vacuum. In the plane the 4H-SiC has r²SCAN's lattice constant (a = 3.078 Å). The film is one small, fully bonded network of about 2.3 g/cm³, which stands in for the glass. It has five N atoms near interface 1, but its band edges and permittivity are taken as the pure oxide's. Interface 1 has six Si–O and five Si–N bonds to the film, with one C adatom on three Si. Interface 2 has three C–Si and three C–O bonds to the film, with eight threefold N atoms in place of C. The cell is one of 48 networks that were annealed by switching bonds under a model of springs, with three H atoms on chosen sorts of site. The learned potential PET-MAD relaxed the lowest, and r²SCAN chose among eight for a low energy, a clean gap, a small field in the channel and a usual density. The cell was aged until 47 anneals and pushes with PET-MAD proposed nothing that r²SCAN put 0.01 eV lower. r²SCAN then relaxed its atoms and its period. A real interface has many local structures, and this is only one.", "method": "Plane-wave PAW DFT in our DFT code, with waves that fade out about a cutoff of 510 eV and end at 561, the one k-point (¼, ¼, ¼) and 0.01 eV of Gaussian smearing. The meta-GGA r²SCAN and the screened hybrid HSE06 each relaxed all the atoms, at a fixed lattice. The learned potential PET-MAD, which knows no charge, relaxed 54 starts near this site and proposed 17 forms. Rough neutral single points, and then the relaxed states' orbitals, suggested which charges could be stable with the Fermi level between about -1.6 and 4.7 eV on HSE06's scale below. No charge past ±4 was tried, nor past ±2 in a cell that differs from the clean one only by an O atom or an added H. r²SCAN relaxed the likeliest forms, and some that were built by rule, with the charge +4, +3, +2, +1, 0, −1 or −2. In each charge that it held, it also relaxed any new form among the lowest two that another learned potential found from those forms and 32 or more distortions. That search had two rounds, whose starts and forms are counted together, repeats included. The second had more and other distortions, and handed up to twice as many forms to r²SCAN. HSE06 relaxed the lowest of them and further starts, with the charge +4, +3, +2, +1 or 0. Each charge's lowest state was then solved again, in every functional, with a free spin and a search for lower electronic states. A charge counts only if it stays at the defect. Its periodic images are removed by this study's own solution of Komsa and Pasquarello's model, with a Gaussian charge and a fitted dipole between layers of calculated permittivity, lined up at the far atoms. As a check, HSE06 relaxed each state again in a cell of twice the area, without that search. A layer's band edges are calculated apart, in the same functional on a k-mesh, and lined up by the potential at its inner atoms. They are the bulk material's, and lack a thin layer's confinement, though a monolayer's are those of the lone sheet. A crystal's have r²SCAN's shift from spin–orbit coupling, which nothing else has, and a glass's lie in the tails of its bands. No energy has vibrations or temperature.", "known_errors": "Against 10 measured levels of dangling bonds at Si and SiC under SiO₂, HSE06 was 0.58 eV off on average (28% of the gap). That failed our check, as it did no better between like cases than predicting no change. On Si its +1/0 levels were on average 0.31 eV too low (28%), and its 0/−1 levels 0.13 eV too high (12%). On SiC those of a C adatom over a second-layer C, which may not be the measured centre, were 2.01 eV too high (62%). On the hollow site, which was tried afterwards, its +1/0 level was 0.43 eV too low (13%), and its 0/−1 level 0.92 eV too high (28%). Against 46 measured levels of main-group defects in bulk crystals, placed in the middle of such stacks' channels, HSE06 gave a value for 43, and was 0.13 eV off on average (7% of the gap). That missed our marks, but beat predicting no change between like cases. Against 24 measured levels of transition metals placed likewise, HSE06 was 0.18 eV off on average (13% of the gap). That passed our check. Against 9 measured levels in insulators, which are less surely assigned, HSE06 gave a value for 7, and was 0.54 eV off on average (8% of the insulator's calculated gap), mostly too low. That missed our marks, but beat predicting no change between like cases. Against 36 measured valence offsets at insulators, HSE06 was 0.73 eV off on average (36% of their size), mostly too low. That missed our marks, but beat predicting no change between like cases. HSE06's isotropic hyperfine couplings were a median of 22% from 9 measured ones. That missed our marks, but beat predicting no change between like cases. A 4×4 k-mesh moved r²SCAN's formation energies of seven defects by up to 0.03 eV (about 1%) in a stack on Si that is 12 Å wide, and a Si vacancy's by 0.18 eV (about 5%) in one of 11 Å. The search for forms had one round unless the method says two, and it can miss a lower one, above all in a glass. After one round, a harder search put some charge over 0.1 eV lower in r²SCAN in 18 of 70 random defects, by 0.55 eV on average (19% of those formation energies) and up to 1.3. After two, a third round did so in 8 of 50 others, by 0.47 eV on average (23% of those formation energies) and up to 1.0. A state with fewer than two unpaired electrons had our DFT code's light search for lower electronic states, and its standard one lowered none of 180 such states. In 139 defects, VASP's r²SCAN levels on the same structures differed by 0.02 eV on average (0.8% of the first layer's HSE06 gap).", "notes": ["In HSE06 these atoms have left their sites in the clean stack, by up to 3.0 Å: in charge +4 and +3, Si284; in charge +2, +1 and 0, Si284 and N185. The energies and levels of such a charge include that rearrangement.", "In HSE06's charge +4 and +3 the defect's rebonding has left Si166 short of a bond, about 5 Å away and 1.2 Å into the 4H-SiC from interface 1, the Si face, (0001), of 4H-SiC under nitrided SiO₂. A carrier on such an atom counts as staying at the defect, but the place given and the model of the images don't follow it there. ", "A cell of twice the area moves HSE06's energy of charge +4 by -0.23 eV, so the values aren't converged to better than that.", "At a level outside the gap of 4H-SiC, one of the two charges would in time give its carrier to those bands. It stays at the defect here, since this thin cell's gap is wider or its own atoms hold it."], "conventions": "Edges, levels and orbitals count from each functional's own valence edge of 4H-SiC, where that layer comes nearest to the defect. A formation energy has the Fermi level there, and exchanges atoms with Si and graphite. A solid element has its r²SCAN structure, a dense k-mesh, and no spin unless it's Cr, Mn, Fe, Co or Ni. Atoms keep their numbers in the clean stack. The near atoms' places count from the defect's centre, with z across the layers. Each is at its periodic image nearest that, so a bond may cross the cell's edge. An IAO charge is an atom's charge in our DFT code's intrinsic atomic orbitals. A distortion includes any shift of whole layers against each other, which so small a cell can exaggerate.", "the_site_in_the_clean_stack_in_HSE06": {"atoms": [{"atom": "C156", "bonds_angstrom": ["Si 1.872", "Si 1.884", "Si 1.905", "Si 1.933"], "bond_angles_degrees": [106.7, 108.5, 108.8, 109.2, 111.5, 112.0], "iao_charge": -1.09}]}, "band_edges_eV": {"HSE06": {"4H-SiC": {"valence": 0.0, "conduction": 3.13}, "amorphous SiO₂": {"valence": -2.55, "conduction": 4.92}}, "HISS": {"4H-SiC": {"valence": 0.0, "conduction": 3.67}, "amorphous SiO₂": {"valence": -2.93, "conduction": 5.61}}, "TASK": {"4H-SiC": {"valence": 0.0, "conduction": 2.96}, "amorphous SiO₂": {"valence": -2.39, "conduction": 6.11}}, "r²SCAN": {"4H-SiC": {"valence": 0.0, "conduction": 2.6}, "amorphous SiO₂": {"valence": -2.12, "conduction": 4.24}}, "G₀W₀ from HSE06, in the bulk crystal, on HSE06's scale, with no like correction to the defect's levels": {"known_error": "G₀W₀'s edges aren't shown to be better than the hybrids'. It has no vertex terms or vibrations, its gap of Si is 1.41 eV, or 26% over the 1.12 measured at room temperature, and a start from r²SCAN made seven crystals' gaps 6 to 15% narrower.", "4H-SiC": {"valence": -0.68, "conduction": 3.01}}}, "lowest held charges as the Fermi level rises through the gap of 4H-SiC": {"HSE06": ["+2", "+1", "0"], "HISS": ["+4", "+1", "0"], "TASK": ["+1", "0"], "r²SCAN": ["+1", "0"]}, "charge_transition_levels": [{"charges": "+4/+3", "eV": {"HSE06": 0.4, "HISS": 0.7, "TASK": 0.05, "r²SCAN": 0.01}, "against 4H-SiC": {"in the gap": ["HSE06", "HISS", "TASK", "r²SCAN"]}, "in_HSE06": {"both_charges_can_be_the_lowest": false, "mass_weighted_distortion_angstrom_root_u": 2.2, "from the edges of 4H-SiC, eV": {"over_valence": 0.4, "under_conduction": 2.73}, "from the edges of amorphous SiO₂, eV": {"over_valence": 2.96, "under_conduction": 4.51}, "at the fixed atoms of charge +4": {"vertical_level_eV": 1.09, "relaxation_energy_eV": 0.68}, "at the fixed atoms of charge +3": {"vertical_level_eV": -0.34, "relaxation_energy_eV": 0.74}, "eV in a cell of twice the area": 0.49}}, {"charges": "+4/+2", "eV": {"HSE06": -0.12, "HISS": 0.24, "TASK": -0.87, "r²SCAN": -0.55}, "against 4H-SiC": {"under the valence edge": ["HSE06", "TASK", "r²SCAN"], "in the gap": ["HISS"]}, "in_HSE06": {"both_charges_can_be_the_lowest": true, "mass_weighted_distortion_angstrom_root_u": 24.4, "note": "The two charges differ in their bonds, so the distortion and any relaxation energy include that rebonding, which may have a barrier.", "from the edges of 4H-SiC, eV": {"over_valence": -0.12, "under_conduction": 3.25}, "from the edges of amorphous SiO₂, eV": {"over_valence": 2.44, "under_conduction": 5.04}, "eV in a cell of twice the area": 0.06}}, {"charges": "+3/+2", "eV": {"HSE06": -0.64, "HISS": -0.23, "TASK": -1.78, "r²SCAN": -1.11}, "against 4H-SiC": {"under the valence edge": ["HSE06", "HISS", "TASK", "r²SCAN"]}, "in_HSE06": {"both_charges_can_be_the_lowest": false, "mass_weighted_distortion_angstrom_root_u": 24.2, "note": "The two charges differ in their bonds, so the distortion and any relaxation energy include that rebonding, which may have a barrier.", "from the edges of 4H-SiC, eV": {"over_valence": -0.64, "under_conduction": 3.78}, "from the edges of amorphous SiO₂, eV": {"over_valence": 1.91, "under_conduction": 5.56}, "at the fixed atoms of charge +3": {"vertical_level_eV": 1.34, "relaxation_energy_eV": 1.98}, "eV in a cell of twice the area": -0.37}}, {"charges": "+2/+1", "eV": {"HSE06": 0.02, "HISS": 0.21, "TASK": -0.47, "r²SCAN": -0.41}, "against 4H-SiC": {"in the gap": ["HSE06", "HISS"], "under the valence edge": ["TASK", "r²SCAN"]}, "in_HSE06": {"both_charges_can_be_the_lowest": true, "mass_weighted_distortion_angstrom_root_u": 3.2, "from the edges of 4H-SiC, eV": {"over_valence": 0.02, "under_conduction": 3.11}, "from the edges of amorphous SiO₂, eV": {"over_valence": 2.57, "under_conduction": 4.9}, "at the fixed atoms of charge +2": {"vertical_level_eV": 1.04, "relaxation_energy_eV": 1.02}, "eV in a cell of twice the area": -0.09}}, {"charges": "+1/0", "eV": {"HSE06": 1.35, "HISS": 1.79, "TASK": 1.1, "r²SCAN": 1.0}, "against 4H-SiC": {"in the gap": ["HSE06", "HISS", "TASK", "r²SCAN"]}, "in_HSE06": {"both_charges_can_be_the_lowest": true, "mass_weighted_distortion_angstrom_root_u": 2.7, "from the edges of 4H-SiC, eV": {"over_valence": 1.35, "under_conduction": 1.79}, "from the edges of amorphous SiO₂, eV": {"over_valence": 3.9, "under_conduction": 3.57}, "at the fixed atoms of charge +1": {"vertical_level_eV": 2.13, "relaxation_energy_eV": 0.79}, "at the fixed atoms of charge 0": {"vertical_level_eV": 0.53, "relaxation_energy_eV": 0.82}, "eV in a cell of twice the area": 1.34}}], "U = E(q+1) + E(q−1) − 2E(q), in eV, by q": {"+3": {"HSE06": -1.05, "HISS": -0.93, "TASK": -1.83, "r²SCAN": -1.12}, "+2": {"HSE06": 0.66, "HISS": 0.44, "TASK": 1.31, "r²SCAN": 0.69}, "+1": {"HSE06": 1.33, "HISS": 1.58, "TASK": 1.57, "r²SCAN": 1.42}}, "charge_states": [{"charge": "+4", "formation_energy_eV": {"HSE06": 1.98, "HISS": 0.96, "r²SCAN": 3.53}, "in_HSE06": {"net_spin_moment_mu_B": 0, "atoms": [{"atom": "Si284", "bonds_angstrom": {"N189": 1.705, "C153": 1.863, "C155": 1.866}, "bond_angles_degrees": [102.3, 109.6, 115.4], "iao_charge": 0.92}, {"atom": "C153", "bonds_angstrom": {"Si284": 1.863, "Si178": 1.904, "Si179": 1.912, "Si138": 1.914}, "bond_angles_degrees": [104.1, 106.6, 106.7, 110.2, 113.7, 114.8], "iao_charge": -1.04, "iao_charge_in_the_clean_stack": -1.03}, {"atom": "Si171", "bonds_angstrom": {"N189": 1.718, "C181": 1.825, "O241": 1.845, "Si211": 2.287}, "bond_angles_degrees": [93.5, 94.0, 96.8, 108.5, 111.7, 149.9], "iao_charge": 1.01, "iao_charge_in_the_clean_stack": 1.16}, {"atom": "C155", "bonds_angstrom": {"Si173": 1.846, "Si140": 1.863, "Si284": 1.866, "Si168": 1.9}, "bond_angles_degrees": [106.7, 106.7, 106.9, 109.0, 113.4, 114.2], "iao_charge": -1.08, "iao_charge_in_the_clean_stack": -1.05}, {"atom": "Si166", "bonds_angstrom": {"C152": 1.771, "C159": 1.79, "C151": 1.828}, "bond_angles_degrees": [116.4, 117.3, 121.3], "iao_charge": 1.19, "iao_charge_in_the_clean_stack": 1.0}, {"atom": "C181", "bonds_angstrom": {"H182": 1.096, "Si171": 1.825, "Si168": 1.852, "Si178": 2.079}, "bond_angles_degrees": [86.1, 107.6, 108.9, 111.3, 117.1, 124.1], "iao_charge": -0.97, "iao_charge_in_the_clean_stack": -0.79}, {"atom": "N189", "bonds_angstrom": {"Si284": 1.705, "Si195": 1.713, "Si171": 1.718}, "bond_angles_degrees": [111.5, 120.8, 127.7], "iao_charge": -1.11, "iao_charge_in_the_clean_stack": -1.1}, {"atom": "Si211", "bonds_angstrom": {"O234": 1.584, "O278": 1.63, "O282": 1.652, "Si171": 2.287}, "bond_angles_degrees": [101.5, 101.7, 108.7, 111.7, 114.3, 117.1], "iao_charge": 1.48, "iao_charge_in_the_clean_stack": 1.72}], "new_bonds_angstrom": {"C153–Si284": 1.86, "C155–Si284": 1.87, "Si171–C181": 1.83, "Si171–Si211": 2.29, "Si171–O241": 1.85, "N189–Si284": 1.7}, "broken_bonds_angstrom": {"C153–Si171": 3.71, "C155–Si171": 3.03, "Si166–C181": 3.33, "N189–Si211": 3.02}, "largest_move_of_a_host_atom_angstrom": {"within 5 Å": 2.45, "beyond": 0.66}, "localised_orbitals": [{"eV": 0.85, "spin": "both", "filling": 0.0, "share_on_the_near_atoms": 0.61, "largest_shares": {"Si172": 0.26, "Si284": 0.11, "Si141": 0.07, "N185": 0.05}}, {"eV": 1.07, "spin": "both", "filling": 0.0, "share_on_the_near_atoms": 0.46, "largest_shares": {"Si174": 0.18, "Si166": 0.11, "Si284": 0.08, "Si172": 0.06}}], "included_correction_for_periodic_images_eV": 1.37, "near_atoms_angstrom": {"Si172": [-0.19, 0.04, 0.15], "C151": [0.5, 1.59, -0.57], "N185": [0.0, -0.45, 1.76], "C165": [-1.71, -0.55, -0.65], "Si195": [1.48, -1.31, 2.18], "Si166": [-0.84, 2.83, -0.55], "O255": [2.67, -0.55, 1.37], "Si167": [2.24, 2.17, -0.06], "Si179": [-2.11, -2.3, -0.08], "Si180": [-3.05, 0.67, -0.1], "Si284": [0.97, -2.96, -0.35], "Si150": [-1.68, -0.57, -2.6], "Si136": [0.48, 1.6, -2.67], "Si205": [-1.26, -1.29, 2.71], "Si174": [3.17, -0.73, -0.13], "Si141": [1.32, -1.37, -2.71], "N189": [1.32, -2.77, 1.31], "C159": [-2.55, 2.35, -0.76], "C153": [-0.77, -3.5, -0.73], "O278": [-0.43, -2.39, 3.54], "Si138": [-0.83, -3.56, -2.65], "C152": [-0.4, 4.48, -1.02], "C155": [2.16, -4.3, -0.86], "Si171": [1.5, -4.29, 2.1], "H182": [-0.07, 4.65, 1.87], "Si168": [1.21, 5.05, -0.29], "Si178": [-0.94, -5.3, -0.13], "Si211": [-0.2, -4.0, 3.61], "Si173": [3.79, -3.89, -0.09], "Si140": [2.19, -4.32, -2.72], "C181": [0.2, 5.47, 1.2], "O282": [-1.6, -4.57, 2.94], "O241": [3.3, -4.42, 1.73], "O234": [0.15, -4.49, 5.07]}}, "change of HSE06's formation energy in a cell of twice the area, eV": -0.23, "higher_forms_without_the_electronic_search": {"r²SCAN": [{"eV_higher": 1.14, "net_spin_moment_mu_B": 0, "new_bonds_angstrom": {"C153–Si284": 1.92, "C155–Si284": 1.93, "Si171–C181": 1.83, "Si171–O241": 1.8, "Si171–Si284": 2.3}, "broken_bonds_angstrom": {"C153–Si171": 3.32, "C155–Si171": 2.6, "Si166–C181": 3.5}}]}}, {"charge": "+3", "formation_energy_eV": {"HSE06": 2.38, "HISS": 1.66, "r²SCAN": 3.54}, "in_HSE06": {"net_spin_moment_mu_B": 1, "atoms": [{"atom": "Si284", "bonds_angstrom": {"N189": 1.734, "C153": 1.878, "C155": 1.878, "Si141": 2.63}, "bond_angles_degrees": [99.1, 99.2, 99.8, 109.3, 112.2, 135.1], "iao_charge": 0.88}, {"atom": "Si172", "bonds_angstrom": {"N185": 1.742, "C151": 1.873, "C165": 1.873}, "bond_angles_degrees": [110.1, 111.3, 122.8], "iao_charge": 0.94, "iao_charge_in_the_clean_stack": 1.17}, {"atom": "C153", "bonds_angstrom": {"Si284": 1.878, "Si178": 1.889, "Si138": 1.907, "Si179": 1.91}, "bond_angles_degrees": [101.0, 106.6, 108.6, 110.4, 113.6, 115.5], "iao_charge": -1.04, "iao_charge_in_the_clean_stack": -1.03}, {"atom": "Si171", "bonds_angstrom": {"N189": 1.717, "C181": 1.823, "O241": 1.837, "Si211": 2.287}, "bond_angles_degrees": [92.9, 94.9, 99.1, 108.5, 113.7, 147.1], "iao_charge": 1.01, "iao_charge_in_the_clean_stack": 1.16}, {"atom": "C155", "bonds_angstrom": {"Si173": 1.839, "Si140": 1.857, "Si284": 1.878, "Si168": 1.879}, "bond_angles_degrees": [103.4, 105.9, 107.6, 110.3, 114.0, 115.7], "iao_charge": -1.09, "iao_charge_in_the_clean_stack": -1.05}, {"atom": "Si166", "bonds_angstrom": {"C152": 1.772, "C159": 1.792, "C151": 1.804}, "bond_angles_degrees": [115.9, 117.1, 121.5], "iao_charge": 1.19, "iao_charge_in_the_clean_stack": 1.0}, {"atom": "C181", "bonds_angstrom": {"H182": 1.095, "Si171": 1.823, "Si168": 1.854, "Si178": 2.074}, "bond_angles_degrees": [86.2, 106.9, 109.7, 111.8, 117.9, 122.4], "iao_charge": -0.97, "iao_charge_in_the_clean_stack": -0.79}, {"atom": "N189", "bonds_angstrom": {"Si171": 1.717, "Si195": 1.726, "Si284": 1.734}, "bond_angles_degrees": [111.8, 117.6, 130.5], "iao_charge": -1.11, "iao_charge_in_the_clean_stack": -1.1}], "new_bonds_angstrom": {"Si141–Si284": 2.63, "C153–Si284": 1.88, "C155–Si284": 1.88, "Si171–C181": 1.82, "Si171–Si211": 2.29, "Si171–O241": 1.84, "N189–Si284": 1.73}, "broken_bonds_angstrom": {"C153–Si171": 3.66, "C155–Si171": 2.99, "Si166–C181": 3.33, "N189–Si211": 3.07}, "largest_move_of_a_host_atom_angstrom": {"within 5 Å": 2.36, "beyond": 0.62}, "hirshfeld_spins": {"Si172": 0.26, "Si284": 0.13, "Si141": 0.09, "Si174": 0.08}, "hyperfine_couplings_MHz": [{"atom": "Si172", "isotope": "Si-29", "isotropic": -245.3, "principal_values": [-316.6, -210.8, -208.4]}, {"atom": "Si284", "isotope": "Si-29", "isotropic": -139.1, "principal_values": [-168.9, -125.0, -123.4]}, {"atom": "Si141", "isotope": "Si-29", "isotropic": -54.6, "principal_values": [-76.0, -44.8, -43.2]}, {"atom": "Si174", "isotope": "Si-29", "isotropic": -44.3, "principal_values": [-57.9, -38.2, -37.0]}], "localised_orbitals": [{"eV": -0.2, "spin": "up", "filling": 1.0, "share_on_the_near_atoms": 0.64, "largest_shares": {"Si172": 0.21, "Si284": 0.12, "Si141": 0.09, "Si174": 0.07}}, {"eV": 1.15, "spin": "down", "filling": 0.0, "share_on_the_near_atoms": 0.65, "largest_shares": {"Si174": 0.15, "Si172": 0.14, "Si284": 0.13, "Si141": 0.09}}, {"eV": 1.36, "spin": "up", "filling": 0.0, "share_on_the_near_atoms": 0.5, "largest_shares": {"Si174": 0.22, "Si172": 0.11, "Si166": 0.07, "Si284": 0.05}}, {"eV": 1.7, "spin": "down", "filling": 0.0, "share_on_the_near_atoms": 0.56, "largest_shares": {"Si172": 0.18, "Si174": 0.17, "Si284": 0.06, "Si141": 0.06}}], "included_correction_for_periodic_images_eV": 0.77, "near_atoms_angstrom": {"Si172": [-0.03, -0.02, 0.11], "C151": [0.5, 1.65, -0.57], "N185": [0.03, -0.4, 1.81], "C165": [-1.66, -0.54, -0.65], "Si195": [1.5, -1.28, 2.17], "Si166": [-0.84, 2.86, -0.54], "Si179": [-2.09, -2.27, -0.08], "Si180": [-3.02, 0.67, -0.09], "Si284": [0.99, -2.92, -0.46], "Si136": [0.49, 1.59, -2.63], "Si150": [-1.67, -0.57, -2.59], "Si167": [2.23, 2.2, -0.06], "Si174": [3.1, -0.69, -0.07], "O255": [2.79, -0.55, 1.5], "Si205": [-1.24, -1.24, 2.7], "N189": [1.34, -2.71, 1.22], "Si141": [1.31, -1.46, -2.62], "C159": [-2.55, 2.37, -0.76], "C153": [-0.78, -3.49, -0.75], "Si138": [-0.83, -3.56, -2.65], "C152": [-0.4, 4.5, -1.02], "C155": [2.17, -4.32, -0.87], "Si171": [1.49, -4.22, 2.03], "H182": [-0.07, 4.7, 1.89], "Si168": [1.21, 5.06, -0.3], "Si211": [-0.18, -3.96, 3.58], "Si178": [-0.94, -5.27, -0.13], "Si173": [3.78, -3.86, -0.1], "Si140": [2.19, -4.33, -2.73], "C181": [0.2, 5.5, 1.19], "O241": [3.29, -4.39, 1.73]}}, "change of HSE06's formation energy in a cell of twice the area, eV": -0.15, "higher_forms_without_the_electronic_search": {"r²SCAN": [{"eV_higher": 0.98, "net_spin_moment_mu_B": 1, "new_bonds_angstrom": {"Si141–Si284": 2.59, "C153–Si284": 1.93, "C155–Si284": 1.93, "Si171–C181": 1.83, "Si171–O241": 1.81, "Si171–Si284": 2.32}, "broken_bonds_angstrom": {"C153–Si171": 3.28, "C155–Si171": 2.58, "Si166–C181": 3.49}}]}}, {"charge": "+2", "formation_energy_eV": {"HSE06": 1.74, "HISS": 1.43, "r²SCAN": 2.43}, "in_HSE06": {"net_spin_moment_mu_B": 0, "atoms": [{"atom": "Si284", "bonds_angstrom": {"C151": 1.855, "C165": 1.864, "N185": 1.907, "Si172": 2.306}, "bond_angles_degrees": [102.5, 105.6, 109.7, 109.7, 113.5, 114.8], "iao_charge": 0.88}, {"atom": "C151", "bonds_angstrom": {"Si284": 1.855, "Si167": 1.878, "Si166": 1.941, "Si136": 1.956}, "bond_angles_degrees": [104.2, 104.5, 109.2, 110.8, 111.4, 116.0], "iao_charge": -1.03, "iao_charge_in_the_clean_stack": -1.03}, {"atom": "Si172", "bonds_angstrom": {"Si195": 2.269, "Si205": 2.271, "Si284": 2.306}, "bond_angles_degrees": [102.2, 108.8, 112.5], "iao_charge": 0.15, "iao_charge_in_the_clean_stack": 1.17}, {"atom": "C165", "bonds_angstrom": {"Si284": 1.864, "Si179": 1.879, "Si180": 1.909, "Si150": 1.926}, "bond_angles_degrees": [106.8, 107.8, 108.6, 109.2, 110.6, 113.6], "iao_charge": -1.05, "iao_charge_in_the_clean_stack": -1.07}, {"atom": "N185", "bonds_angstrom": {"Si174": 1.884, "Si284": 1.907, "Si141": 1.94, "Si171": 1.951}, "bond_angles_degrees": [106.3, 107.1, 108.9, 110.9, 111.7, 111.9], "iao_charge": -0.92, "iao_charge_in_the_clean_stack": -1.11}, {"atom": "Si195", "bonds_angstrom": {"O238": 1.578, "O255": 1.603, "N189": 1.76, "Si172": 2.269}, "bond_angles_degrees": [86.9, 106.2, 111.8, 113.2, 115.4, 120.1], "iao_charge": 1.45, "iao_charge_in_the_clean_stack": 1.66}, {"atom": "Si205", "bonds_angstrom": {"O273": 1.61, "O278": 1.642, "N186": 1.722, "Si172": 2.271}, "bond_angles_degrees": [89.3, 100.3, 104.3, 105.1, 118.0, 130.2], "iao_charge": 1.41, "iao_charge_in_the_clean_stack": 1.65}], "new_bonds_angstrom": {"Si141–N185": 1.94, "C151–Si284": 1.85, "C165–Si284": 1.86, "Si171–N185": 1.95, "Si172–Si195": 2.27, "Si172–Si205": 2.27, "Si172–Si284": 2.31, "Si174–N185": 1.88, "N185–Si284": 1.91}, "broken_bonds_angstrom": {"C151–Si172": 3.41, "C165–Si172": 3.33, "Si172–N185": 3.3, "N185–Si195": 3.23, "N185–Si205": 4.8}, "largest_move_of_a_host_atom_angstrom": {"within 5 Å": 2.9, "beyond": 0.76}, "localised_orbitals": [{"eV": 0.71, "spin": "both", "filling": 0.0, "share_on_the_near_atoms": 0.68, "largest_shares": {"Si172": 0.56, "N189": 0.09}}], "included_correction_for_periodic_images_eV": 0.41, "near_atoms_angstrom": {"Si284": [0.01, -0.01, -0.15], "C151": [0.48, 1.71, -0.66], "C165": [-1.69, -0.55, -0.67], "N185": [1.29, -1.33, -0.68], "Si172": [0.04, -0.18, 2.15], "Si167": [2.21, 2.15, -0.07], "Si180": [-3.0, 0.71, -0.09], "Si179": [-2.17, -2.26, -0.06], "Si136": [0.45, 1.67, -2.61], "Si174": [3.03, -0.87, -0.13], "Si150": [-1.71, -0.56, -2.6], "Si171": [0.83, -3.08, 0.05], "Si166": [-0.79, 3.1, -0.19], "Si141": [1.29, -1.34, -2.62], "Si195": [1.81, -1.56, 2.5], "O255": [2.96, -1.08, 1.49], "N189": [0.82, -2.85, 1.85], "N186": [-2.44, -2.13, 1.67], "Si205": [-1.83, -1.18, 2.97], "O278": [-0.88, -2.21, 3.82], "O273": [-2.61, -0.44, 4.17], "O238": [2.29, -1.87, 3.97]}}, "change of HSE06's formation energy in a cell of twice the area, eV": 0.12, "higher_forms_without_the_electronic_search": {"r²SCAN": [{"eV_higher": 1.37, "net_spin_moment_mu_B": 0, "new_bonds_angstrom": {"Si141–Si284": 2.5, "C153–Si284": 1.89, "C155–Si284": 1.88, "Si171–C181": 1.82, "Si171–Si211": 2.28, "Si171–O241": 1.83, "N189–Si284": 1.76}, "broken_bonds_angstrom": {"C153–Si171": 3.64, "C155–Si171": 2.98, "Si166–C181": 3.32, "N189–Si211": 3.1}}, {"eV_higher": 1.91, "net_spin_moment_mu_B": 0, "new_bonds_angstrom": {"Si141–Si284": 2.32, "Si171–Si284": 2.2, "Si172–Si284": 2.18, "Si174–Si284": 2.32, "O255–Si284": 2.06}}, {"eV_higher": 2.27, "net_spin_moment_mu_B": 0, "new_bonds_angstrom": {"Si141–Si284": 2.48, "C153–Si284": 1.92, "C155–Si284": 1.92, "Si171–C181": 1.84, "Si171–O241": 1.82, "Si171–Si284": 2.32}, "broken_bonds_angstrom": {"C153–Si171": 3.26, "C155–Si171": 2.58, "Si166–C181": 3.49}}, {"eV_higher": 2.63, "net_spin_moment_mu_B": 0, "new_bonds_angstrom": {"Si141–Si284": 2.34, "C153–Si284": 1.97, "C155–Si284": 1.92, "Si168–Si171": 2.25, "Si171–O241": 1.79, "Si172–Si284": 2.5}, "broken_bonds_angstrom": {"C153–Si171": 3.32, "C155–Si168": 2.96}}, {"eV_higher": 3.26, "net_spin_moment_mu_B": 0, "new_bonds_angstrom": {"Si141–Si174": 2.57, "C151–Si284": 2.02, "C165–Si284": 1.84, "Si172–O237": 2.1, "N185–Si284": 1.93}, "broken_bonds_angstrom": {"C151–Si172": 2.64, "C165–Si172": 4.12}}]}}, {"charge": "+1", "formation_energy_eV": {"HSE06": 1.76, "HISS": 1.65, "r²SCAN": 2.02}, "in_HSE06": {"net_spin_moment_mu_B": 1, "atoms": [{"atom": "Si284", "bonds_angstrom": {"C151": 1.873, "C165": 1.875, "N185": 1.939, "Si172": 2.279}, "bond_angles_degrees": [104.2, 107.5, 109.7, 110.9, 111.4, 113.2], "iao_charge": 0.84}, {"atom": "Si172", "bonds_angstrom": {"Si205": 2.277, "Si284": 2.279, "Si195": 2.292}, "bond_angles_degrees": [94.6, 94.9, 105.1], "iao_charge": -0.17, "iao_charge_in_the_clean_stack": 1.17}, {"atom": "C151", "bonds_angstrom": {"Si284": 1.873, "Si167": 1.875, "Si136": 1.921, "Si166": 1.937}, "bond_angles_degrees": [105.3, 107.3, 109.9, 110.0, 110.2, 113.9], "iao_charge": -1.03, "iao_charge_in_the_clean_stack": -1.03}, {"atom": "C165", "bonds_angstrom": {"Si284": 1.875, "Si179": 1.878, "Si180": 1.905, "Si150": 1.909}, "bond_angles_degrees": [108.1, 108.6, 109.0, 109.1, 109.6, 112.3], "iao_charge": -1.05, "iao_charge_in_the_clean_stack": -1.07}, {"atom": "N185", "bonds_angstrom": {"Si174": 1.877, "Si141": 1.905, "Si284": 1.939, "Si171": 1.976}, "bond_angles_degrees": [107.7, 107.9, 108.0, 110.2, 110.3, 112.7], "iao_charge": -0.92, "iao_charge_in_the_clean_stack": -1.11}, {"atom": "Si195", "bonds_angstrom": {"O238": 1.6, "O255": 1.626, "N189": 1.774, "Si172": 2.292}, "bond_angles_degrees": [104.7, 106.9, 107.2, 109.4, 110.4, 118.1], "iao_charge": 1.38, "iao_charge_in_the_clean_stack": 1.66}, {"atom": "Si205", "bonds_angstrom": {"O273": 1.632, "O278": 1.646, "N186": 1.745, "Si172": 2.277}, "bond_angles_degrees": [98.1, 98.3, 102.4, 114.0, 114.1, 123.6], "iao_charge": 1.35, "iao_charge_in_the_clean_stack": 1.65}], "new_bonds_angstrom": {"Si141–N185": 1.9, "C151–Si284": 1.87, "C165–Si284": 1.88, "Si171–N185": 1.98, "Si172–Si195": 2.29, "Si172–Si205": 2.28, "Si172–Si284": 2.28, "Si174–N185": 1.88, "N185–Si284": 1.94}, "broken_bonds_angstrom": {"C151–Si172": 3.29, "C165–Si172": 3.43, "Si172–N185": 3.45, "N185–Si195": 3.15, "N185–Si205": 4.66}, "largest_move_of_a_host_atom_angstrom": {"within 5 Å": 2.91, "beyond": 0.4}, "hirshfeld_spins": {"Si172": 0.61}, "hyperfine_couplings_MHz": [{"atom": "Si172", "isotope": "Si-29", "isotropic": -543.4, "principal_values": [-692.6, -470.7, -466.8]}, {"atom": "Si205", "isotope": "Si-29", "isotropic": -36.2, "principal_values": [-46.2, -31.6, -30.8]}, {"atom": "Si284", "isotope": "Si-29", "isotropic": -27.3, "principal_values": [-33.9, -25.1, -22.9]}, {"atom": "O256", "isotope": "O-17", "isotropic": -21.4, "principal_values": [-28.4, -17.9, -17.9]}], "localised_orbitals": [{"eV": -0.39, "spin": "up", "filling": 1.0, "share_on_the_near_atoms": 0.68, "largest_shares": {"Si172": 0.53}}, {"eV": 1.87, "spin": "down", "filling": 0.0, "share_on_the_near_atoms": 0.72, "largest_shares": {"Si172": 0.52}}], "included_correction_for_periodic_images_eV": 0.11, "near_atoms_angstrom": {"Si284": [0.01, 0.0, -0.1], "C165": [-1.68, -0.54, -0.68], "C151": [0.49, 1.71, -0.69], "N185": [1.29, -1.33, -0.69], "Si172": [0.08, 0.16, 2.18], "Si180": [-2.99, 0.71, -0.09], "Si167": [2.21, 2.15, -0.09], "Si179": [-2.14, -2.25, -0.04], "Si136": [0.46, 1.67, -2.61], "Si150": [-1.7, -0.56, -2.59], "Si174": [3.02, -0.88, -0.12], "Si141": [1.29, -1.34, -2.59], "Si166": [-0.77, 3.1, -0.19], "Si171": [0.84, -3.1, 0.08], "Si195": [1.65, -1.48, 2.44], "O255": [2.91, -1.09, 1.49], "Si205": [-1.66, -1.11, 2.91], "N189": [0.87, -2.96, 1.84], "N186": [-2.39, -2.1, 1.67], "O278": [-0.8, -2.21, 3.78], "O238": [2.18, -1.8, 3.91], "O273": [-2.5, -0.45, 4.15]}}, "change of HSE06's formation energy in a cell of twice the area, eV": 0.02, "higher_forms_without_the_electronic_search": {"r²SCAN": [{"eV_higher": 1.97, "net_spin_moment_mu_B": 1, "new_bonds_angstrom": {"Si141–Si284": 2.19, "Si171–Si284": 2.2, "Si172–Si284": 2.19, "Si174–Si284": 2.26}}, {"eV_higher": 2.61, "net_spin_moment_mu_B": 1, "new_bonds_angstrom": {"Si141–Si284": 2.5, "C153–Si284": 1.88, "C155–Si284": 1.88, "Si171–C181": 1.81, "Si171–Si211": 2.28, "Si171–O241": 1.82, "N189–Si284": 1.76}, "broken_bonds_angstrom": {"C153–Si171": 3.63, "C155–Si171": 2.97, "Si166–C181": 3.15, "N189–Si211": 3.08}}, {"eV_higher": 3.12, "net_spin_moment_mu_B": 1, "new_bonds_angstrom": {"Si141–Si284": 2.25, "Si171–Si284": 2.21, "Si172–Si284": 2.19, "O255–Si284": 1.87}}, {"eV_higher": 3.18, "net_spin_moment_mu_B": 1, "new_bonds_angstrom": {"Si141–Si284": 2.19, "C153–Si284": 1.97, "Si171–Si178": 2.44, "Si172–Si284": 2.21, "Si174–Si284": 2.34}, "broken_bonds_angstrom": {"C153–Si178": 2.93}}]}}, {"charge": "0", "formation_energy_eV": {"HSE06": 3.11, "HISS": 3.44, "r²SCAN": 3.02}, "in_HSE06": {"net_spin_moment_mu_B": 0, "atoms": [{"atom": "Si284", "bonds_angstrom": {"C165": 1.892, "C151": 1.903, "N185": 2.001, "Si172": 2.266}, "bond_angles_degrees": [100.2, 104.8, 107.6, 110.7, 116.0, 117.3], "iao_charge": 0.78}, {"atom": "C151", "bonds_angstrom": {"Si167": 1.871, "Si136": 1.898, "Si284": 1.903, "Si166": 1.934}, "bond_angles_degrees": [106.2, 109.0, 109.5, 110.2, 110.6, 111.4], "iao_charge": -1.03, "iao_charge_in_the_clean_stack": -1.03}, {"atom": "Si172", "bonds_angstrom": {"Si284": 2.266, "Si205": 2.284, "Si195": 2.304}, "bond_angles_degrees": [84.5, 86.2, 96.5], "iao_charge": -0.46, "iao_charge_in_the_clean_stack": 1.17}, {"atom": "C165", "bonds_angstrom": {"Si179": 1.876, "Si150": 1.892, "Si284": 1.892, "Si180": 1.899}, "bond_angles_degrees": [108.0, 108.6, 108.8, 109.4, 110.5, 111.5], "iao_charge": -1.05, "iao_charge_in_the_clean_stack": -1.07}, {"atom": "N185", "bonds_angstrom": {"Si174": 1.866, "Si141": 1.868, "Si171": 1.963, "Si284": 2.001}, "bond_angles_degrees": [107.9, 108.0, 108.0, 108.6, 110.3, 113.8], "iao_charge": -0.93, "iao_charge_in_the_clean_stack": -1.11}, {"atom": "Si195", "bonds_angstrom": {"O238": 1.622, "O255": 1.649, "N189": 1.81, "Si172": 2.304}, "bond_angles_degrees": [102.6, 104.2, 106.2, 109.4, 116.6, 116.7], "iao_charge": 1.3, "iao_charge_in_the_clean_stack": 1.66}, {"atom": "Si205", "bonds_angstrom": {"O278": 1.659, "O273": 1.659, "N186": 1.771, "Si172": 2.284}, "bond_angles_degrees": [94.7, 100.2, 106.6, 109.3, 118.4, 122.2], "iao_charge": 1.27, "iao_charge_in_the_clean_stack": 1.65}], "new_bonds_angstrom": {"Si141–N185": 1.87, "C151–Si284": 1.9, "C165–Si284": 1.89, "Si171–N185": 1.96, "Si172–Si195": 2.3, "Si172–Si205": 2.28, "Si172–Si284": 2.27, "Si174–N185": 1.87, "N185–Si284": 2.0}, "broken_bonds_angstrom": {"C151–Si172": 3.21, "C165–Si172": 3.53, "Si172–N185": 3.65, "N185–Si195": 3.09, "N185–Si205": 4.55}, "largest_move_of_a_host_atom_angstrom": {"within 5 Å": 2.93, "beyond": 0.26}, "localised_orbitals": [{"eV": 0.92, "spin": "both", "filling": 1.0, "share_on_the_near_atoms": 0.77, "largest_shares": {"Si172": 0.52}}], "included_correction_for_periodic_images_eV": -0.01, "near_atoms_angstrom": {"Si284": [0.0, 0.0, 0.0], "C165": [-1.68, -0.54, -0.68], "C151": [0.5, 1.7, -0.7], "N185": [1.3, -1.35, -0.71], "Si172": [0.07, 0.45, 2.22], "Si180": [-2.98, 0.71, -0.08], "Si167": [2.21, 2.15, -0.09], "Si179": [-2.13, -2.24, -0.04], "Si195": [1.5, -1.35, 2.38], "Si136": [0.47, 1.67, -2.6], "Si150": [-1.69, -0.56, -2.57], "Si174": [3.0, -0.88, -0.11], "Si166": [-0.75, 3.08, -0.17], "Si141": [1.29, -1.34, -2.58], "Si171": [0.85, -3.09, 0.08], "O255": [2.85, -1.06, 1.48], "Si205": [-1.53, -1.06, 2.84], "N186": [-2.36, -2.09, 1.67], "N189": [0.86, -2.95, 1.82], "O278": [-0.77, -2.21, 3.76], "O238": [2.08, -1.7, 3.85], "O273": [-2.41, -0.43, 4.1]}}, "change of HSE06's formation energy in a cell of twice the area, eV": 0.01, "higher_forms_without_the_electronic_search": {"r²SCAN": [{"eV_higher": 1.08, "net_spin_moment_mu_B": 0, "new_bonds_angstrom": {"Si141–Si284": 2.15, "Si171–Si284": 2.19, "Si172–Si284": 2.17, "Si174–Si284": 2.15}}, {"eV_higher": 2.77, "net_spin_moment_mu_B": 0, "new_bonds_angstrom": {"Si141–Si284": 2.17, "C153–Si284": 1.93, "Si171–Si178": 2.3, "Si172–Si284": 2.18, "Si174–Si284": 2.3}, "broken_bonds_angstrom": {"C153–Si178": 3.03}}, {"eV_higher": 4.0, "net_spin_moment_mu_B": 0, "new_bonds_angstrom": {"Si141–Si284": 2.23, "Si171–Si284": 2.19, "Si172–Si205": 2.51, "Si174–Si284": 2.16, "N185–Si284": 1.79}, "broken_bonds_angstrom": {"N185–Si205": 2.9}}]}}], "to_add_to_HSE06's_formation_energies_eV": {"with Si from 4H-SiC that is in equilibrium with the element C": 0.55, "with C from 4H-SiC that is in equilibrium with the element Si": -0.55}, "agreement_of_the_functionals": {"formation_energies_of_one_sign": "5 of 5"}, "run_times": ["r²SCAN relaxation in our DFT code, 20 runs (283 atoms): 42 to 817 s each on 16 vCPUs (AMD EPYC, AMD EPYC 9755, Intel Xeon, Intel Xeon 6975P-C, Intel Xeon Platinum 8124M).", "search of the defect's forms with the learned potential PET-MAD, 2 runs (283 atoms): 313 to 389 s each on 16 vCPUs (Intel Xeon).", "r²SCAN single point with a search for lower states in our DFT code (283 atoms): 96 s on 16 vCPUs (AMD EPYC).", "r²SCAN rough single points on the proposed forms in our DFT code, 4 runs (283 atoms): 35 to 115 s each on 16 vCPUs (AMD EPYC, AMD EPYC 9755, Intel Xeon 6975P-C).", "r²SCAN relaxation in our DFT code, 30 runs (283 atoms): 11 to 24 s each on one H100.", "relaxations with a learned potential, and not DFT, 14 runs (283 atoms): 8 to 19 s each on one shared H100.", "r²SCAN single point with a search for lower states in our DFT code, 12 runs (283 atoms): 11 to 23 s each on one H100.", "HSE06 relaxation in our DFT code (283 atoms): 272 s on 16 vCPUs (AMD EPYC).", "HSE06 single point with a search for lower states in our DFT code, 13 runs (283 atoms): 30 to 134 s each on one H100.", "HSE06 relaxation in our DFT code, 10 runs (283 to 566 atoms): 14 to 68 s each on one H100.", "HISS single point with a search for lower states in our DFT code, 5 runs (283 atoms): 46 to 71 s each on one H100.", "HISS single point with a search for lower states in our DFT code (283 atoms): 56 s on one H200.", "TASK single point with a search for lower states in our DFT code, 5 runs (283 atoms): 14 to 15 s each on one H100.", "TASK single point with a search for lower states in our DFT code (283 atoms): 86 s on 16 vCPUs (AMD EPYC).", "HSE06 relaxation in our DFT code (566 atoms): 36 s on one H200."]}